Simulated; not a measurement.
{"formula": "Sr2ScAlO5", "space_group": "Cmc2_1", "property": "relaxed structure and formation energy", "method": {"name": "r²SCAN", "program": "dft", "known_error": "On oxides and halides in our tests, it missed measured formation enthalpies by 0.07 eV per atom and volumes by 1% on average. Its competing phases and elements may have used any of our builds. Put on one zero, their energies agreed within 0.13 meV per atom in nine of ten, but about one magnetic run in fifty ended in another state."}, "notes": ["A learned potential took the relaxation's first steps, and DFT finished it. No distortion of lower symmetry was looked for, except any that an order of spins or orbitals brings, so the crystal may be unstable against one.", "The hull is built from a list of measured and predicted phases of these elements, in the same method. Most of those were relaxed by a learned potential and then loosely by DFT, which in a few left the potential's cell as it was.", "In our tests the cohesive energies of 22 transition metals missed by 0.4 eV per atom on average, and a compound carries its elements' errors in proportion.", "A label such as Sr1 counts that element's sites, in the structure's order.", "The formation energy is relative to fcc Sr (ferromagnetic in r²SCAN, unlike the real metal; the moments lower that metal by about 8 meV per Sr atom), hcp Sc (ferromagnetic in r²SCAN, unlike the real metal; the moments lower that metal by about 40 meV per Sc atom), fcc Al and O₂ molecules.", "The gap in r²SCAN is typically 20 to 30% too narrow, by our tests."], "structure": {"cell": {"a": 3.256, "b": 14.034, "c": 10.625}, "sites": [["Sr", "4a", 0, 0.1043, 0], ["Sr", "4a", 0, 0.138, 0.3547], ["Sc", "4a", 0, 0.2118, 0.6444], ["Al", "4a", 0, 0.4481, 0.2375], ["O", "4a", 0, 0.0438, 0.6618], ["O", "4a", 0, 0.288, 0.0178], ["O", "4a", 0, 0.3224, 0.2747], ["O", "4a", 0, 0.3506, 0.67], ["O", "4a", 0, 0.497, 0.8839]], "relaxed_in": "r²SCAN", "before_relaxation": {"source": "a calculated one from the Alexandria database", "space_group": "Cmc2_1", "cell": {"a": 3.291, "b": 14.083, "c": 10.84}, "sites": [["Sr", "4a", 0, 0.1012, 0], ["Sr", "4a", 0, 0.1393, 0.3477], ["Sc", "4a", 0, 0.2125, 0.6366], ["Al", "4a", 0, 0.4468, 0.2346], ["O", "4a", 0, 0.0436, 0.6592], ["O", "4a", 0, 0.2868, 0.0108], ["O", "4a", 0, 0.3201, 0.265], ["O", "4a", 0, 0.3513, 0.6652], ["O", "4a", 0, 0.498, 0.8796]]}}, "values": {"formation_energy_eV_per_atom": -3.327, "energy_above_hull_meV_per_atom": 78, "cohesive_energy_eV_per_atom": 6.15, "band_gap_eV": 4.48, "gap_is_direct": false, "least_direct_gap_eV": 4.57, "density_g_per_cm3": 4.48, "volume_Å3_per_atom": 13.49, "magnetic_order": "none", "dimensions_of_bonding": 3, "is_polar": true, "nearest_neighbours_Å": {"Al–O": 1.74, "Sc–O": 1.97, "Sr–O": 2.51}, "neighbours": {"Sr1": "8 O (6 at 2.51 to 2.70 and 2 at 3.07 Å)", "Sr2": "7 O at 2.52 to 2.72 Å [1 more O at 3.27 Å]", "Sc": "6 O at 1.97 to 2.37 Å [ScO₆ octahedron, uneven bonds, angles 74 to 101°]", "Al": "4 O (1 at 1.74, 1 at 1.81 and 2 at 1.82 Å) [AlO₄, with angles of 99, 104, 112 and 127°]", "O1": "2 Al at 1.82 Å (127° apart), 1 Sc at 2.37 Å and 1 Sr at 2.70 Å", "O2": "2 Sc at 2.11 Å (101° apart) and 3 Sr (1 at 2.58 and 2 at 2.59 Å)", "O3": "1 Al at 1.81 Å, 2 Sc at 2.19 Å and 3 Sr (1 at 2.72 and 2 at 3.07 Å)", "O4": "1 Sc at 1.97 Å and 4 Sr (2 at 2.51 and 2 at 2.55 Å)", "O5": "1 Al at 1.74 Å and 4 Sr (2 at 2.52 and 2 at 2.54 Å)"}, "shortest_distances_of_other_pairs_Å": {"Sc–Al": 2.94, "Sr–Sc": 3.25, "Sr–Sr": 3.26, "Sc–Sc": 3.26, "Al–Al": 3.26, "Sr–Al": 3.31}, "lowest_mixture_of_other_formulas": [{"formula": "Sr6Sc2Al4O15", "space_group": "C2", "share_of_atoms": 0.75, "formation_energy_eV_per_atom": -3.361, "structure_is_by_analogy": true}, {"formula": "SrSc2O4", "space_group": "Pnma", "share_of_atoms": 0.194, "formation_energy_eV_per_atom": -3.647, "structure_is_from": "the Materials Project"}, {"formula": "SrO", "space_group": "Fm-3m", "share_of_atoms": 0.056, "formation_energy_eV_per_atom": -2.976, "structure_is_from": "the Materials Project"}], "energy_above_that_mixture_meV_per_atom": 68}, "notes_on_the_results": {"notes": ["Through its 8 O, Sr1 shares faces with 2 Sr, edges with 4 Sr, 3 Sc and 2 Al, and corners with 4 Sr, 3 Sc and 2 Al. Through its 7 O, Sr2 shares faces with 2 Sr, edges with 4 Sr and 3 Sc, and corners with 4 Sr, 2 Sc and 3 Al. Through its 6 O, Sc shares edges with 6 Sr, 2 Sc and 2 Al, and corners with 5 Sr. Through its 4 O, Al shares edges with 2 Sr and 2 Sc, and corners with 5 Sr and 2 Al (Al–O–Al 127°).", "The crystal lies 78 meV per atom above another structure of this formula, one built by analogy with a form of Sr₂ScGaO₅, in space group Ima2. That structure has a formation energy of −3.404 eV per atom and 13.7 Å³ per atom, and is listed with 18 atoms in its primitive cell. On its own mesh of k-points, that structure's gap is 3.9 eV in r²SCAN.", "No moments survive from a start with parallel spins.", "The band gap is indirect, from Γ to the zone-boundary point k = (0, 1, 0). The least direct gap lies at a point near k = (0, 0.67, 0). Here k is in the reciprocal axes of the conventional cell."]}, "run_times": {"relaxation_and_ground_state": ["The learned potential PET-MAD, first guess at the structure, which DFT may not use (18 atoms): 17 s on 4 vCPUs (AMD EPYC).", "r²SCAN single point, 2 runs (18 atoms): 29 s (81 k-points, spin-polarised) and 33 s (180 k-points) on 4 vCPUs (AMD EPYC).", "r²SCAN relaxation (18 atoms, 81 k-points, 6 steps): 12 s on 16 vCPUs (AMD EPYC).", "r²SCAN single point with band energies (18 atoms, 81 k-points, bands at 70 k-points): 12 s on 16 vCPUs (AMD EPYC).", "r²SCAN single point with band energies, 2 runs (18 atoms, 81 k-points): 17 s (bands at 7 k-points) and 25 s (bands at 21 k-points) on 4 vCPUs (AMD EPYC).", "Together these used 14 vCPU-minutes."]}}